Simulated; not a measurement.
{"formula": "K3PuNb2O9", "space_group": "P-3m1", "property": "orbital make-up of the electronic states", "method": {"name": "r²SCAN+U (U = 1 eV on Pu), with Löwdin's projections of the states", "program": "dft", "known_error": "We haven't tested it with a U on an f shell, and without a U another choice of orbitals often changes a share by 10 to 60% of itself, and typically moves a centre by 0.1 eV, or by 0.3 for an early metal's d and 0.7 for a metal's p."}, "notes": ["The DFT code projects the states on free atoms' orbitals, made orthogonal by Löwdin's method, and our own script averages over energy, so counts and shares are approximate.", "A shell's centre is the mean energy of the middle 80% of its filled states, over all its element's atoms, and its marks are the means around their 10% and 90% points. Its count includes its share of the bonds, so a formally empty shell has one too.", "What a shell has below the lowest energy that is counted, as in the 2s bands of N, O and F, is left out, so its count can be short.", "Energies are from the valence-band top, and states are counted down to −12 eV, or −17 for K 3p. A shell may have gaps between its marks, so its centre is a mean and needn't be a level. Weight in a distant band can pull a mark far out, and the centre too.", "The U lowers the filled states of the shell that it acts on and raises the empty ones, so these figures depend on its size.", "In reality the 5f states of Pu are much changed by spin–orbit coupling and by correlation, which are left out, so their figures are only a rough guide.", "The shares of the highest filled and the lowest empty state are means over any states that are degenerate with them. Those within 0.3 eV can differ, since a flatter band nearby can outweigh that state.", "The rest of the states lies in shells that aren't named, such as most elements' outer s, or in no orbital, as between the atoms. Most metals' empty p shells aren't projected on, so their neighbours' counts and shares take in part of that weight.", "The d shell of Pu is wide enough to take in part of the neighbours' states, so its weight in the filled states can be too high.", "The remaining notes are on the crystal's structure and ground state.", "r²SCAN+U can choose the wrong magnetic order, or give one to a crystal that really has none."], "caution": "The crystal's structure or ground state is in some doubt; see the notes after the results.", "values": {"filled_shells": {"K 3p": {"electrons_per_atom": 5.9, "centre_eV": -11.5, "lower_mark_eV": -11.6, "upper_mark_eV": -11.4}, "Pu 6d": {"electrons_per_atom": 1.6, "centre_eV": -3.13, "lower_mark_eV": -6.2, "upper_mark_eV": -1.8}, "Pu 5f": {"electrons_per_atom": 4.6, "centre_eV": -1.86, "lower_mark_eV": -3.2, "upper_mark_eV": -0.2}, "Nb 4d": {"electrons_per_atom": 2.5, "centre_eV": -3.65, "lower_mark_eV": -5.0, "upper_mark_eV": -2.2}, "O 2p": {"electrons_per_atom": 4.9, "centre_eV": -2.2, "lower_mark_eV": -4.3, "upper_mark_eV": -0.5}}, "shares_within_0.3_eV_of_the_valence_band_top_percent": {"O 2p": 76, "Pu 5f": 21, "Nb 4d": 1, "the rest": 2}, "shares_within_0.3_eV_of_the_conduction_band_bottom_percent": {"Pu 5f": 94, "O 2p": 3, "Nb 4d": 1, "the rest": 2}, "shares_of_the_highest_filled_state_percent": {"O 2p": 75, "Pu 5f": 23, "Nb 4d": 1, "the rest": 2}, "shares_of_the_lowest_empty_state_percent": {"Pu 5f": 99, "the rest": 1}}, "structure": {"cell": {"a": 5.772, "c": 7.087}, "sites": [["K", "1a", 0, 0, 0], ["K", "2d", "1/3", "2/3", 0.3311], ["Pu", "1b", 0, 0, 0.5], ["Nb", "2d", "1/3", "2/3", 0.8412], ["O", "3e", 0.5, 0, 0], ["O", "6i", 0.1727, 0.8273, 0.6764]], "relaxed_in": "r²SCAN+U (U = 1 eV on Pu)", "starting_structure": "a calculated one from the Alexandria database"}, "ground_state": {"method": "r²SCAN+U", "program": "dft", "energy_above_hull_meV_per_atom": 31, "magnetic_order": "antiferromagnetic"}, "notes_on_the_results": {"notes": ["The highest energy at which K 3p holds most of the states is −11.31 eV, and the next band begins 6.00 eV above that.", "The remaining notes are on the crystal's structure and ground state.", "The ground state's moments on plutonium are the spins alone, without the orbital moments that spin–orbit coupling brings. The real moments on plutonium, and their order, may be quite different, or they may vanish.", "The electrons with a U may settle in several states, and this is the lowest that a search found in this cell."]}, "run_times": {"this_property": ["r²SCAN+U single point with density of states (30 atoms, 60 k-points, 480-point k-mesh for the density of states, spin-polarised): 3.8 min on 16 vCPUs (Intel Xeon)."]}}